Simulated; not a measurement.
{"material": "amorphous SiO₂/largely crystalline HfO₂ with an oxide layer of 50% Be and 50% Sn", "family": "dipole layers between amorphous silica and largely crystalline hafnia", "design": {"dopant": "Sn", "codopant": "Be", "share": 50}, "added_cations_1e14_per_cm2": {"Be": 3.63, "Sn": 3.63}, "method": "Learned potentials made this structure. NEP89 quenched the two films, and PET-MAD relaxed them, and then, with every mass set to 25 u, melted the middle of the stack at 5000 K, held it at 3200 K for 4.5 ps, cooled it to 1400 K in 9 ps and then to 100 K, and relaxed it. r²SCAN at 500 eV (PAW, Γ point, dipole correction) then relaxed it for up to 12 steps, towards 0.12 eV/Å. Atoms tagged 0 stayed where the potentials put them, and those tagged 2 moved as one body. The undoped stacks' and crystalline oxides' values were calculated beforehand in the DFT code, with the same PAW files. A threshold shift is the vacuum step of a blank, which is the same stack with a layer of HfO₂, less this stack's.", "check_against_measurements": "This method missed its check: for six elements, differences between mean shifts were 0.32 V off, where 0.25 was allowed and predicting no change gives 0.44. That supports a large change's direction, and not its size. The other quantities are unchecked. No measured shift was compared for Be. No measured shift was compared for Sn.", "limits": "There is no silicon channel, gate metal or fixed charge, and the layer was put at the interface by hand. The potentials have no explicit long-range electrostatics. PET-MAD's energies favour large dipoles more than r²SCAN's do, so it probably exaggerates differences between layers. The slab's free faces can set its gap. The melt's height is fixed by an assumed volume for each oxide, which the added thickness mostly repeats.", "note": "This is one small glass. Its step scatters from glass to glass by 0.6 to 1.2 V, depending on the layer, so only the mean of many is a prediction. A state's shares are as the DFT code divides it among the atoms, and another division would give other shares.", "zero_of_the_shifts": "The blank only adds HfO₂ to HfO₂, which should shift nothing, yet its vacuum step lies 0.26 ± 0.05 V from that of the stack with no layer, for an unknown cause. So the zero of these shifts is unsure by about that much, and those from the blank were mostly more negative than the measured ones.", "threshold_shift_of_all_cells_V": {"mean": -0.002, "standard_error": 0.074, "cells": 120, "mean_from_the_stack_with_no_layer": 0.257}, "r2SCAN": {"vacuum_step_hafnia_less_silica_eV": -0.752, "slab_gap_eV": 1.561, "highest_filled_state_shares": {"O": 0.95, "Si": 0.0, "Hf": 0.04, "Sn": 0.0, "Be": 0.0}, "lowest_empty_state_shares": {"O": 0.54, "Si": 0.0, "Hf": 0.05, "Sn": 0.4, "Be": 0.01}, "threshold_shift_V": -0.164, "largest_force_left_eV_per_angstrom": 0.083, "dopants": {"Be": {"effective_coordination_number": 3.15, "oxygen_bond_angstrom": 1.573, "share_of_its_oxygens_on_Si": 0.31, "share_of_its_oxygens_on_Hf": 0.62}, "Sn": {"effective_coordination_number": 3.94, "oxygen_bond_angstrom": 1.967, "share_of_its_oxygens_on_Si": 0.47, "share_of_its_oxygens_on_Hf": 0.47}}, "Si_O_Si_bridges": 40, "oxygens_on_one_Si": 16, "O_O_bonds": 0}, "structure_from_the_learned_potentials": {"cell_angstrom": [10.5, 10.5, 29.0], "elements": "O O O O O O O O O O Si O O Si O Si O Si Si Si O O Si O Si Si O O O O O O O O O Si Si Si Si O O O O Si Si Si Si O O O O O O Si O Si Si Si O Si Si O O O Si O O O O O O O O O Hf O O Hf O O O O Hf Hf O Hf Hf O O O O O O O Hf Hf Hf O O O Hf O O O O Hf O O O O O Hf Hf O O O O Hf O O O Hf Hf O O Hf Hf O O O Hf O Hf O O Hf Hf O Hf O Hf O O O O O O Sn O O O Be O Sn Be O Be Sn O O O Sn Be O", "tags": "11111101011001100110110011000111111010000000110010101101010001010100000021221212222211112112111112211221111222121222221121212211222221111121221111111111111111111111", "positions_angstrom": [[2.971, 9.081, 12.107], [3.652, 6.567, 12.734], [9.349, 9.908, 11.042], [1.181, 0.532, 10.314], [9.821, 5.323, 11.353], [1.54, 4.705, 12.491], [4.453, 9.65, 6.962], [8.027, 8.215, 12.721], [8.537, 1.467, 6.513], [7.809, 6.86, 10.296], [4.943, 5.557, 12.436], [7.376, 3.233, 5.2], [0.946, 4.693, 7.202], [3.831, 2.603, 12.555], [5.466, 0.049, 10.673], [6.876, 3.673, 9.124], [5.668, 2.308, 6.725], [6.27, 0.913, 13.579], [1.484, 2.149, 10.537], [7.638, 4.477, 6.241], [7.74, 4.384, 10.237], [6.95, 2.091, 9.613], [7.037, 1.801, 5.986], [3.736, 7.984, 9.021], [2.93, 7.956, 13.262], [10.315, 10.272, 9.781], [4.227, 7.091, 6.614], [0.634, 2.072, 6.794], [2.06, 8.692, 7.096], [5.071, 9.513, 16.628], [4.3, 4.135, 12.773], [5.686, 7.962, 11.027], [9.718, 3.936, 13.619], [0.272, 2.76, 11.429], [9.735, 9.876, 13.708], [10.15, 5.696, 7.226], [9.679, 9.614, 15.311], [1.544, 3.213, 7.532], [5.978, 0.838, 9.373], [6.539, 0.26, 5.609], [0.088, 8.867, 8.928], [5.784, 6.479, 8.591], [7.687, 3.846, 7.739], [4.573, 2.698, 7.851], [4.328, 9.779, 15.23], [6.195, 6.726, 10.148], [0.469, 8.68, 7.346], [9.09, 5.178, 6.101], [6.143, 5.886, 13.43], [5.279, 3.87, 8.766], [5.333, 1.471, 17.438], [10.352, 9.984, 6.57], [2.98, 2.255, 11.214], [8.644, 9.716, 12.503], [9.738, 0.863, 8.701], [0.061, 4.164, 12.274], [5.798, 6.813, 6.984], [8.814, 5.602, 10.156], [4.536, 1.378, 8.807], [9.944, 0.983, 7.1], [3.575, 8.362, 7.432], [8.97, 3.243, 16.243], [6.461, 5.6, 6.155], [9.874, 0.5, 16.119], [6.073, 9.755, 6.825], [7.5, 0.351, 12.679], [9.519, 5.755, 8.719], [6.605, 8.215, 6.673], [3.15, 3.108, 7.191], [6.627, 10.364, 8.241], [1.504, 2.949, 9.119], [10.481, 7.232, 6.829], [4.683, 1.399, 21.982], [8.619, 1.893, 18.502], [1.18, 8.12, 23.372], [1.178, 9.374, 21.789], [9.978, 0.06, 20.226], [6.429, 5.535, 22.271], [2.248, 6.582, 17.518], [1.183, 6.648, 21.984], [6.429, 4.16, 23.742], [8.177, 9.376, 21.789], [9.93, 5.537, 22.272], [4.682, 2.868, 23.373], [5.326, 8.724, 18.924], [1.265, 6.599, 19.224], [10.324, 2.585, 17.652], [9.932, 5.904, 20.092], [8.18, 6.651, 21.982], [6.157, 7.237, 15.749], [2.928, 5.411, 20.108], [1.183, 4.122, 21.792], [6.38, 6.164, 20.213], [6.294, 0.443, 20.062], [1.317, 6.944, 15.889], [1.324, 9.784, 19.607], [4.511, 0.162, 18.774], [2.932, 1.721, 23.799], [2.93, 4.162, 23.75], [3.816, 2.558, 18.884], [5.883, 5.348, 16.678], [9.925, 1.722, 23.799], [2.932, 6.972, 23.8], [7.99, 8.567, 19.011], [6.842, 1.711, 14.868], [6.732, 8.557, 17.266], [2.66, 7.925, 19.943], [6.43, 9.412, 23.747], [8.181, 1.404, 21.973], [4.68, 6.65, 21.98], [1.399, 2.387, 16.275], [9.928, 0.286, 22.272], [4.518, 7.109, 19.739], [6.429, 6.969, 23.799], [9.93, 6.972, 23.798], [4.686, 9.375, 21.787], [4.677, 4.123, 21.791], [2.93, 0.286, 22.272], [2.697, 9.869, 17.901], [0.862, 3.909, 18.759], [1.179, 1.398, 21.989], [1.546, 0.256, 16.53], [4.682, 8.12, 23.371], [0.32, 8.252, 18.822], [2.93, 9.413, 23.741], [8.18, 2.87, 23.368], [7.295, 1.921, 16.807], [6.451, 3.652, 17.554], [8.18, 4.128, 21.786], [6.435, 1.719, 23.796], [8.179, 8.12, 23.373], [9.929, 4.163, 23.743], [6.432, 0.283, 22.271], [3.025, 0.322, 20.197], [3.543, 8.421, 14.694], [8.18, 6.728, 19.648], [8.137, 0.095, 19.431], [0.828, 0.962, 18.328], [1.18, 2.872, 23.376], [7.709, 6.286, 17.685], [2.931, 5.534, 22.276], [9.925, 9.413, 23.744], [5.422, 5.501, 10.905], [5.43, 10.095, 14.082], [7.449, 10.426, 17.451], [8.102, 5.462, 15.248], [2.2, 5.319, 14.946], [7.455, 7.134, 14.229], [5.227, 1.787, 12.692], [0.66, 8.949, 15.763], [4.894, 6.219, 18.012], [8.978, 4.092, 14.901], [3.192, 0.389, 15.426], [2.422, 3.474, 19.885], [2.035, 5.746, 13.399], [2.83, 2.339, 13.786], [4.875, 2.951, 17.67], [4.199, 9.089, 10.588], [1.51, 7.283, 13.668], [10.245, 6.137, 16.594], [4.328, 3.904, 16.382], [2.724, 3.473, 15.336], [8.779, 5.943, 16.592], [8.417, 8.574, 15.638]]}, "structure_after_r2SCAN": {"cell_angstrom": [10.5, 10.5, 29.0], "elements": "O O O O O O O O O O Si O O Si O Si O Si Si Si O O Si O Si Si O O O O O O O O O Si Si Si Si O O O O Si Si Si Si O O O O O O Si O Si Si Si O Si Si O O O Si O O O O O O O O O Hf O O Hf O O O O Hf Hf O Hf Hf O O O O O O O Hf Hf Hf O O O Hf O O O O Hf O O O O O Hf Hf O O O O Hf O O O Hf Hf O O Hf Hf O O O Hf O Hf O O Hf Hf O Hf O Hf O O O O O O Sn O O O Be O Sn Be O Be Sn O O O Sn Be O", "tags": "11111101011001100110110011000111111010000000110010101101010001010100000021221212222211112112111112211221111222121222221121212211222221111121221111111111111111111111", "positions_angstrom": [[3.037, 9.119, 12.104], [3.696, 6.585, 12.719], [9.415, 9.939, 11.032], [1.232, 0.541, 10.285], [9.848, 5.334, 11.329], [1.617, 4.804, 12.394], [4.453, 9.65, 6.962], [8.112, 8.278, 12.697], [8.537, 1.467, 6.513], [7.821, 6.865, 10.294], [4.994, 5.584, 12.451], [7.376, 3.233, 5.2], [0.946, 4.693, 7.202], [3.884, 2.623, 12.531], [5.497, 0.052, 10.681], [6.876, 3.673, 9.124], [5.668, 2.308, 6.725], [6.352, 0.944, 13.546], [1.531, 2.156, 10.536], [7.638, 4.477, 6.241], [7.749, 4.384, 10.232], [6.95, 2.093, 9.608], [7.037, 1.801, 5.986], [3.736, 7.984, 9.021], [3.008, 7.993, 13.25], [10.357, 10.286, 9.767], [4.227, 7.091, 6.614], [0.634, 2.072, 6.794], [2.06, 8.692, 7.096], [5.243, 9.625, 16.553], [4.366, 4.154, 12.805], [5.686, 7.963, 11.012], [9.85, 4.034, 13.617], [0.346, 2.78, 11.448], [9.827, 9.959, 13.678], [10.15, 5.696, 7.226], [9.814, 9.713, 15.285], [1.544, 3.213, 7.532], [5.978, 0.838, 9.373], [6.539, 0.26, 5.609], [0.088, 8.867, 8.928], [5.784, 6.479, 8.591], [7.687, 3.846, 7.739], [4.573, 2.698, 7.851], [4.459, 9.796, 15.169], [6.209, 6.728, 10.144], [0.469, 8.68, 7.346], [9.09, 5.178, 6.101], [6.177, 5.955, 13.454], [5.279, 3.87, 8.766], [5.451, 1.634, 17.4], [10.352, 9.984, 6.57], [3.039, 2.279, 11.184], [8.726, 9.785, 12.492], [9.738, 0.863, 8.701], [0.148, 4.215, 12.244], [5.798, 6.813, 6.984], [8.82, 5.603, 10.154], [4.536, 1.378, 8.807], [9.944, 0.983, 7.1], [3.575, 8.362, 7.432], [9.084, 3.358, 16.191], [6.461, 5.6, 6.155], [10.021, 0.605, 16.07], [6.073, 9.755, 6.825], [7.589, 0.429, 12.63], [9.519, 5.755, 8.719], [6.605, 8.215, 6.673], [3.15, 3.108, 7.191], [6.627, 10.364, 8.241], [1.504, 2.949, 9.119], [10.481, 7.232, 6.829], [4.89, 1.683, 21.95], [8.767, 2.04, 18.441], [1.388, 8.404, 23.339], [1.385, 9.658, 21.756], [10.171, 0.319, 20.202], [6.636, 5.82, 22.239], [2.359, 6.756, 17.476], [1.39, 6.933, 21.952], [6.636, 4.445, 23.709], [8.384, 9.66, 21.756], [10.137, 5.821, 22.239], [4.889, 3.152, 23.341], [5.511, 8.934, 18.901], [1.453, 6.884, 19.216], [10.476, 2.714, 17.6], [10.155, 6.141, 20.064], [8.387, 6.936, 21.949], [6.267, 7.374, 15.725], [3.099, 5.667, 20.073], [1.39, 4.407, 21.759], [6.572, 6.393, 20.179], [6.495, 0.669, 20.033], [1.412, 7.014, 15.841], [1.512, 10.038, 19.58], [4.703, 0.369, 18.792], [3.139, 2.005, 23.767], [3.137, 4.446, 23.718], [3.994, 2.835, 18.874], [5.982, 5.504, 16.649], [10.132, 2.006, 23.766], [3.139, 7.256, 23.767], [8.159, 8.724, 18.999], [6.912, 1.736, 14.843], [6.893, 8.718, 17.238], [2.866, 8.19, 19.902], [6.637, 9.696, 23.714], [8.388, 1.688, 21.941], [4.887, 6.935, 21.948], [1.564, 2.481, 16.231], [10.135, 0.57, 22.24], [4.712, 7.328, 19.717], [6.636, 7.254, 23.766], [10.137, 7.256, 23.765], [4.893, 9.659, 21.754], [4.884, 4.408, 21.758], [3.137, 0.57, 22.239], [2.901, 10.101, 17.875], [1.0, 4.019, 18.738], [1.386, 1.683, 21.956], [1.701, 0.351, 16.473], [4.889, 8.404, 23.339], [0.496, 8.516, 18.781], [3.138, 9.697, 23.708], [8.387, 3.154, 23.335], [7.424, 2.055, 16.768], [6.577, 3.808, 17.49], [8.387, 4.412, 21.753], [6.642, 2.003, 23.764], [8.386, 8.405, 23.34], [10.136, 4.448, 23.71], [6.64, 0.568, 22.238], [3.201, 0.614, 20.161], [3.676, 8.414, 14.671], [8.372, 6.888, 19.591], [8.324, 0.254, 19.411], [0.956, 1.092, 18.248], [1.387, 3.156, 23.343], [7.842, 6.437, 17.65], [3.138, 5.818, 22.244], [10.132, 9.697, 23.712], [5.468, 5.498, 10.922], [5.555, 10.083, 14.001], [7.592, 10.579, 17.432], [8.199, 5.577, 15.201], [2.275, 5.376, 14.888], [7.511, 7.229, 14.197], [5.276, 1.807, 12.684], [0.788, 9.029, 15.722], [5.039, 6.392, 18.004], [9.094, 4.219, 14.878], [3.306, 0.396, 15.305], [2.591, 3.731, 19.849], [2.101, 5.813, 13.346], [2.852, 2.385, 13.742], [5.014, 3.124, 17.622], [4.219, 9.108, 10.561], [1.572, 7.352, 13.631], [10.346, 6.213, 16.549], [4.443, 4.05, 16.319], [2.867, 3.558, 15.263], [8.874, 6.06, 16.545], [8.543, 8.691, 15.622]]}, "run_times": ["melt and quench of 2 cells with the learned potential PET-MAD, 64 runs (164 atoms): 2,167 to 7,486 s each on 4 vCPUs (AMD EPYC, Intel Xeon).", "r²SCAN relaxation, 128 runs (164 atoms): 135 to 988 s each on 16 vCPUs (AMD EPYC, Intel Xeon).", "HSE06 single point, 4 runs (164 atoms): 730 to 1,393 s each on 16 vCPUs (AMD EPYC, Intel Xeon)."]}